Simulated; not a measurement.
{"formula": "FeUO4", "space_group": "Pca2_1", "property": "phonon spectrum", "method": {"name": "harmonic phonons by finite displacements in r²SCAN+U", "program": "The DFT code for the forces and phonopy 4.13 for the interpolation, with our own scripts for the force constants and sums", "known_error": "In our tests of r²SCAN on magnetic insulators, mostly with a U, the highest optical frequency at Γ, without any longitudinal shift, was typically 1% from the measured one and at worst 35% (17 crystals), and the entropy, which lacks the spins' part, up to 22% too low (4)."}, "notes": ["The force constants are from frozen waves at 8 distinct wavevectors, on a superlattice that is at least 9 Å across.", "The LO–TO splitting is from Born charges and ε∞ found by perturbation theory with PBEsol+U, on the crystal as relaxed in PBEsol+U, with a U of 3.5 eV on Fe, so the longitudinal modes and the highest frequency are less sure than the rest.", "The optical frequencies at Γ are without the shift of the longitudinal modes.", "On a superlattice under 10 Å across the displacements may be off by 5% or more, since it has few of the long waves on which they rest.", "The sums over the modes are given whether or not the crystal survives to each temperature, and leave out anharmonicity, thermal expansion and the spins' part.", "An instability between the calculated wavevectors could be missed, as could a weak one to a uniform strain.", "The Debye temperature is that of a Debye spectrum with the same mean frequency, and can lie far from the usual one, which rests on the sound waves.", "The dispersion's lines are in the reciprocal axes of the conventional cell, and run from Γ up to the wave that doubles the primitive cell. A point with * is interpolated, which is least sure for the lowest branches, and can make a real mode imaginary. At ζ = 0 the longitudinal modes have their shift for that direction. On a superlattice under 10 Å across, a low mode with * can be off by half or more, as one was in our test of HfVGe.", "Wavevectors q are in the reciprocal axes of the conventional cell.", "The vibrations are calculated without spin–orbit coupling, which can shift them with such heavy atoms.", "The remaining notes are on the crystal's structure and ground state.", "A real form can lie above another if it is made at high pressure or temperature. DFT can also misrank two forms, as r²SCAN puts rutile above anatase, and hcp Co above bcc.", "In our tests on oxides, the gap in r²SCAN with a U missed measured ones by 0.5 eV on average, and was about as often too wide as too narrow.", "With spin–orbit coupling a gap in r²SCAN+U is usually too narrow, so it needn't be nearer the real one than the gap without.", "r²SCAN+U can choose the wrong magnetic order, or give one to a crystal that really has none.", "With a U, an order of the d orbitals can distort a crystal far more than it really does."], "caution": "Some of these results are doubtful; see the notes after them.", "values": {"has_imaginary_modes": false, "highest_frequency_cm-1": 739, "optical_frequencies_at_gamma_cm-1": [54, 74, 85, 88, 102, 108, 132, 133, 136, 140, 144, 153, 156, 165, 173, 181, 191, 192, 208, 210, 212, 221, 224, 226, 232, 234, 244, 244, 248, 256, 258, 266, 277, 291, 294, 303, 304, 306, 324, 326, 327, 329, 338, 342, 347, 348, 369, 369, 374, 380, 386, 398, 402, 426, 437, 438, 444, 451, 466, 484, 509, 530, 538, 570, 674, 675, 684, 731, 735], "highest_longitudinal_frequency_at_gamma_cm-1": 739, "frequencies_at_zone_boundary_cm-1": {"q = (1/2, 0, 0)": [31, 31, 40, 40, 71, 71, 106, 106, 119, 119, 124, 124, 142, 142, 154, 154, 167, 167, 183, 183, 203, 203, 218, 218, 222, 222, 234, 234, 240, 240, 249, 249, 263, 263, 268, 268, 296, 296, 308, 308, 315, 315, 319, 319, 338, 338, 346, 346, 359, 359, 372, 372, 380, 380, 397, 397, 432, 432, 436, 436, 461, 461, 526, 526, 542, 542, 674, 674, 683, 683, 736, 736], "q = (0, 0, 1/2)": [67, 67, 89, 89, 98, 98, 103, 103, 112, 112, 122, 122, 146, 146, 154, 154, 159, 159, 171, 171, 204, 204, 205, 205, 218, 218, 227, 227, 242, 242, 257, 257, 269, 269, 278, 278, 296, 296, 297, 297, 309, 309, 314, 314, 320, 320, 349, 349, 357, 357, 367, 367, 386, 386, 399, 399, 453, 453, 457, 457, 497, 497, 499, 499, 597, 597, 609, 609, 700, 700, 702, 702], "q = (1/2, 1/2, 1/2)": [69, 69, 69, 69, 94, 94, 94, 94, 127, 127, 127, 127, 154, 154, 154, 154, 170, 170, 170, 170, 206, 206, 206, 206, 233, 233, 233, 233, 246, 246, 246, 246, 263, 263, 263, 263, 287, 287, 287, 287, 315, 315, 315, 315, 345, 345, 345, 345, 377, 377, 377, 377, 400, 400, 400, 400, 437, 437, 437, 437, 509, 509, 509, 509, 592, 592, 592, 592, 702, 702, 702, 702], "q = (0, 1/2, 0)": [70, 73, 87, 92, 104, 108, 109, 111, 113, 115, 116, 121, 138, 139, 147, 149, 165, 173, 174, 190, 193, 201, 202, 204, 222, 226, 228, 229, 234, 235, 236, 245, 256, 266, 281, 283, 284, 292, 298, 298, 302, 304, 311, 326, 330, 338, 348, 359, 362, 364, 368, 369, 376, 399, 400, 408, 452, 452, 454, 455, 471, 483, 521, 524, 542, 553, 643, 644, 700, 708, 714, 714], "q = (0, 1/2, 1/2)": [73, 73, 76, 76, 87, 87, 91, 91, 125, 125, 126, 126, 157, 157, 159, 159, 162, 162, 169, 169, 202, 202, 207, 207, 233, 233, 234, 234, 243, 243, 247, 247, 263, 263, 269, 269, 284, 284, 291, 291, 312, 312, 317, 317, 343, 343, 348, 348, 367, 367, 386, 386, 396, 396, 401, 401, 427, 427, 442, 442, 510, 510, 514, 514, 589, 589, 595, 595, 701, 701, 703, 703], "q = (1/2, 1/2, 0)": [78, 78, 83, 83, 104, 104, 108, 108, 112, 112, 124, 124, 139, 139, 148, 148, 169, 169, 185, 185, 197, 197, 204, 204, 222, 222, 230, 230, 235, 235, 240, 240, 256, 256, 283, 283, 284, 284, 299, 299, 304, 304, 324, 324, 334, 334, 353, 353, 364, 364, 370, 370, 385, 385, 409, 409, 445, 445, 457, 457, 475, 475, 519, 519, 551, 551, 646, 646, 696, 696, 719, 719], "q = (1/2, 0, 1/2)": [81, 81, 81, 81, 100, 100, 100, 100, 116, 116, 116, 116, 150, 150, 150, 150, 163, 163, 163, 163, 205, 205, 205, 205, 223, 223, 223, 223, 250, 250, 250, 250, 280, 280, 280, 280, 288, 288, 288, 288, 316, 316, 316, 316, 335, 335, 335, 335, 363, 363, 363, 363, 388, 388, 388, 388, 455, 455, 455, 455, 500, 500, 500, 500, 603, 603, 603, 603, 701, 701, 701, 701]}, "dispersion_cm-1": {"(ζ, 0, 0)": {"ζ = 0": [0, 0, 0, 54, 74, 85, 88, 102, 107, 132, 133, 136, 141, 144, 153, 156, 165, 173, 181, 191, 192, 208, 211, 212, 221, 225, 227, 234, 244, 245, 247, 252, 256, 259, 266, 277, 291, 294, 303, 304, 306, 324, 326, 329, 330, 338, 342, 347, 348, 369, 372, 374, 380, 386, 398, 402, 426, 437, 438, 444, 451, 466, 509, 530, 538, 551, 673, 674, 675, 684, 734, 735], "ζ = 1/4*": [16, 19, 37, 47, 59, 95, 97, 98, 108, 125, 129, 138, 139, 146, 147, 158, 166, 170, 181, 187, 195, 208, 213, 216, 223, 226, 226, 236, 241, 245, 246, 251, 259, 262, 266, 274, 293, 296, 303, 307, 311, 318, 322, 330, 331, 337, 342, 349, 351, 368, 372, 374, 375, 387, 394, 400, 428, 436, 437, 439, 456, 465, 515, 534, 534, 549, 674, 675, 678, 685, 735, 736], "ζ = 1/2": [31, 31, 40, 40, 71, 71, 106, 106, 119, 119, 124, 124, 142, 142, 154, 154, 167, 167, 183, 183, 203, 203, 218, 218, 222, 222, 234, 234, 240, 240, 249, 249, 263, 263, 268, 268, 296, 296, 308, 308, 315, 315, 319, 319, 338, 338, 346, 346, 359, 359, 372, 372, 380, 380, 397, 397, 432, 432, 436, 436, 461, 461, 526, 526, 542, 542, 674, 674, 683, 683, 736, 736]}, "(0, ζ, 0)": {"ζ = 0": [0, 0, 0, 54, 74, 85, 88, 102, 107, 132, 133, 136, 140, 144, 153, 159, 165, 177, 181, 191, 192, 209, 210, 215, 221, 224, 225, 232, 234, 244, 248, 254, 256, 258, 266, 277, 291, 294, 303, 304, 306, 326, 327, 328, 329, 338, 342, 347, 348, 369, 369, 374, 380, 398, 402, 402, 426, 437, 438, 445, 451, 466, 484, 530, 538, 570, 664, 674, 675, 695, 731, 739], "ζ = 1/4*": [47, 60, 69, 78, 80, 85, 89, 97, 121, 125, 133, 136, 139, 143, 146, 151, 168, 171, 181, 190, 193, 202, 204, 217, 219, 220, 227, 230, 236, 240, 246, 247, 254, 265, 265, 280, 287, 292, 302, 303, 311, 311, 312, 328, 338, 339, 348, 353, 355, 361, 370, 371, 376, 396, 398, 403, 437, 446, 449, 458, 466, 482, 499, 515, 541, 558, 657, 662, 688, 694, 725, 727], "ζ = 1/2": [70, 73, 87, 92, 104, 108, 109, 111, 113, 115, 116, 121, 138, 139, 147, 149, 165, 173, 174, 190, 193, 201, 202, 204, 222, 226, 228, 229, 234, 235, 236, 245, 256, 266, 281, 283, 284, 292, 298, 298, 302, 304, 311, 326, 330, 338, 348, 359, 362, 364, 368, 369, 376, 399, 400, 408, 452, 452, 454, 455, 471, 483, 521, 524, 542, 553, 643, 644, 700, 708, 714, 714]}, "(0, 0, ζ)": {"ζ = 0": [0, 0, 0, 54, 74, 85, 88, 102, 107, 133, 134, 136, 140, 144, 153, 156, 167, 173, 181, 191, 192, 208, 210, 212, 221, 224, 229, 232, 234, 245, 246, 248, 258, 266, 277, 279, 292, 294, 303, 304, 308, 324, 327, 327, 338, 338, 342, 347, 348, 369, 369, 380, 386, 398, 402, 415, 435, 437, 444, 444, 451, 466, 484, 509, 530, 570, 644, 675, 677, 684, 731, 735], "ζ = 1/4*": [35, 56, 69, 71, 75, 89, 89, 95, 129, 131, 134, 135, 136, 140, 145, 151, 160, 164, 185, 194, 197, 204, 207, 207, 215, 215, 223, 234, 239, 246, 252, 255, 258, 269, 274, 288, 290, 297, 297, 298, 311, 316, 323, 326, 328, 329, 340, 343, 348, 364, 370, 375, 388, 389, 401, 406, 437, 444, 452, 462, 473, 492, 495, 505, 537, 582, 634, 660, 681, 684, 721, 722], "ζ = 1/2": [67, 67, 89, 89, 98, 98, 103, 103, 112, 112, 122, 122, 146, 146, 154, 154, 159, 159, 171, 171, 204, 204, 205, 205, 218, 218, 227, 227, 242, 242, 257, 257, 269, 269, 278, 278, 296, 296, 297, 297, 309, 309, 314, 314, 320, 320, 349, 349, 357, 357, 367, 367, 386, 386, 399, 399, 453, 453, 457, 457, 497, 497, 499, 499, 597, 597, 609, 609, 700, 700, 702, 702]}}, "density_of_states": {"bin_width_cm-1": 40, "percent_of_modes": [0, 4, 8, 9, 7, 11, 9, 10, 8, 8, 4, 5, 4, 2, 2, 1, 1, 4, 1]}, "mean_frequency_cm-1": 306, "mean_frequency_by_element_cm-1": {"Fe": 198, "U": 155, "O": 371}, "debye_temperature_of_the_mean_frequency_K": 588, "widest_gap_cm-1": 11, "branch_groups": [{"branches": 56, "range_cm-1": [0, 415], "kinetic_energy_percent": {"O": 59, "Fe": 21, "U": 20}}, {"branches": 16, "range_cm-1": [426, 739], "kinetic_energy_percent": {"O": 94}}], "zero_point_energy_meV_per_atom": 57.0, "vibrational_free_energy_meV_per_atom": {"50 K": 57, "100 K": 55, "200 K": 44, "298 K": 26, "600 K": -70, "1000 K": -254}, "vibrational_entropy_J_per_K_mol_atoms": {"50 K": 1.5, "100 K": 5.6, "200 K": 14.6, "298 K": 22.1, "600 K": 37.6, "1000 K": 49.9}, "isochoric_heat_capacity_J_per_K_mol_atoms": {"50 K": 3.3, "100 K": 9.1, "200 K": 16.9, "298 K": 20.4, "600 K": 23.6, "1000 K": 24.4}, "isochoric_specific_heat_at_298_K_J_per_g_K": 0.341, "mean_on_site_force_constant_N_per_m": {"Fe": 150, "U": 561, "O": 153}, "rms_displacement_along_one_axis_at_298_K_Å": {"Fe": 0.079, "U": 0.06, "O": 0.09}, "rms_displacement_along_one_axis_at_0_K_Å": {"Fe": 0.043, "U": 0.026, "O": 0.059}, "rms_displacement_by_axis_at_298_K_Å": {"Fe": {"a": 0.072, "b": 0.084, "c": 0.081}, "U": {"a": 0.062, "b": 0.057, "c": 0.061}, "O": {"a": 0.087, "b": 0.091, "c": 0.091}}}, "structure": {"cell": {"a": 11.923, "b": 4.888, "c": 5.258}, "sites": [["Fe", "4a", 0.1922, 0.2486, 0], ["U", "4a", 0.0759, 0.75, 0.4927], ["O", "4a", 0.0509, 0.4681, 0.8379], ["O", "4a", 0.0578, 0.0291, 0.1477], ["O", "4a", 0.1843, 0.9921, 0.6598], ["O", "4a", 0.1902, 0.4926, 0.3416]], "relaxed_in": "r²SCAN+U (U = 2.5 eV on Fe and 1 eV on uranium)", "starting_structure": "a measured one from the Crystallography Open Database"}, "ground_state": {"method": "r²SCAN+U", "program": "dft", "energy_above_hull_meV_per_atom": 114, "magnetic_order": "antiferromagnetic"}, "notes_on_the_results": {"notes": ["The zone's boundary is listed only where a wave doubles the cell. The softest mode there has 71% of its kinetic energy on U, 16% on O and 13% on Fe, and moves the atoms mostly along c.", "The forces are those of its calculated antiferromagnetic order at 0 K.", "Its d or f orbitals are ordered, and how its modes split depends on which of their states the search found.", "The remaining notes are on the crystal's structure and ground state.", "The crystal's relaxation began in space group Pbcn with 24 atoms in the primitive cell, and didn't keep that symmetry.", "Another structure of this formula, a measured one (COD 1008066) in space group Pbcn, lies 111 meV per atom below the crystal.", "The ground state's band edges weren't searched for again with spin–orbit coupling, so its gap with that may be too wide."]}, "run_times": {"this_property": ["r²SCAN+U single point, 55 runs (48 atoms, 96 k-points, spin-polarised): 5.8 to 33 min each on 16 vCPUs (AMD EPYC), summing to 17 h.", "r²SCAN+U single point, 109 runs (96 atoms, 48 k-points, spin-polarised): 19 to 34 min each on 32 vCPUs (AMD EPYC), summing to 46 h.", "PBEsol+U single point, 2 runs (48 atoms, 16 k-points, spin-polarised): 3.4 to 3.6 min each on 4 vCPUs (AMD EPYC).", "PBEsol+U single point, 2 runs (48 atoms, spin-polarised): 2.6 min (64 k-points) and 2.8 min (72 k-points) on 16 vCPUs (AMD EPYC).", "PBEsol+U search for the lowest filling of the orbitals (48 atoms, 4 k-points, spin-polarised, light settings): 9.2 min on 4 vCPUs (AMD EPYC).", "PBEsol+U relaxation (48 atoms, 36 k-points, spin-polarised, 10 steps): 19 min on 16 vCPUs (AMD EPYC).", "PBEsol+U single point with band energies, 2 runs (48 atoms, 72 k-points, spin-polarised): 4.1 min (bands at 24 k-points) and 9.7 min (bands at 70 k-points) on 16 vCPUs (AMD EPYC).", "PBEsol+U DFPT permittivity and Born charges with their ground state (48 atoms, 40 k-points, 160-point k-mesh for the field's response in a reduced basis, spin-polarised): 21 min on 32 vCPUs (AMD EPYC).", "phonopy, phonon spectrum and thermal properties from given force constants (24 atoms): 5 s on 4 vCPUs (AMD EPYC).", "phonopy, phonon density of states from given force constants (24 atoms): 3 s on 4 vCPUs (AMD EPYC).", "phonopy, phonon dispersion from given force constants (24 atoms): 2 s on 4 vCPUs (AMD EPYC).", "Together these used 1770 vCPU-hours."]}}